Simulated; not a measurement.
{"material": "P-42₁c Pd₄Se(100) on R-3c GaF₃(10-11)", "family": "metals on semiconductors and insulators", "design": {"substrate": "GaF3", "film": "Pd4Se", "fit": 1}, "method": "One abrupt interface between two stoichiometric slabs in vacuum, at 0 K, with the film strained to the substrate. Indices are on the axes of each space group's standard setting. Each crystal was relaxed beforehand in r²SCAN+rVV10 in VASP. The learned potential PET-MAD ranked its faces and endings, and with D3 chose the arrangement, and but for magnetic metals and some other magnets set the film's thinning and inner displacements and each slab's far face, which DFT holds as they are. r²SCAN+rVV10 in our DFT code (PAW, 480 eV, dipole correction) relaxed up to 6 Å on each side of the interface, and the same atoms of each slab alone, for up to three pairs of endings. The values are those of the pair with the highest work of separation less the cost of its two cuts, which is the potential's less what the bare slabs gain in DFT. Band edges are those of the unstrained bulk crystals in HSE06, plus any spin–orbit shift from r²SCAN in VASP, lined up by the atoms' potentials in each slab's middle, and followed to the interface along any field there.", "check_against_measurements": {"summary": "The barriers were compared with published measurements on 249 pairs, whatever face was measured and with a pair's two barriers related by its measured gap, and were 0.45 eV off for electrons and 0.53 for holes (root mean square), with the largest misses on wide gaps. Their differences between two substrates under one metal beat predicting none, though for electrons only narrowly without the gaps of over 5 eV, but those between two metals on one substrate didn't: they were 0.44 eV off against 0.38, though 70% of those measured at 0.2 eV or more had the right sign. The works were compared with those of 62 pairs, mostly from liquid drops on ceramics or glass and then raised by 28% (the median by which the solid metals' calculated surface energies exceed their liquids' measured surface tensions), and were 0.76 J/m² too high on average, most of all on nitrides, SiC and diamond, and their differences were worse than predicting none (1.04 against 0.54 J/m²). The dipole is unchecked. Where two metals' barriers were calculated to differ by 0.65 eV or more, the measured difference was typically a third of that, so a ranking of metals is the calculation's, and may not hold in real contacts. The 25 electron barriers that were calculated at 0.6 eV or less, with 1.5 eV or more for holes, were 0.5 eV too low on average. About a fifth of the library was added after this comparison: most of its magnets, ordered alloys and semimetals, every crystal of over 24 atoms, and those with Pr, Nd or a noble gas. Eleven electron barriers with those metals, seven of them Cr's, were then 0.77 eV off, or 0.43 without Cr on BN, which was 2.2 eV too low. Three more were stopped unfinished.", "properties": {"electron barrier": {"bar": "missed, with an error in a change of substrate of 0.63 eV, against a bar of 0.40 and 1.31 for predicting no change", "least_change_taken_as_resolved": "0.65 eV"}, "hole barrier": {"bar": "missed, with an error in a change of substrate of 0.80 eV, against a bar of 0.40 and 1.71 for predicting no change", "least_change_taken_as_resolved": "0.8 eV"}}, "failed": {"a barrier's change between two metals on one substrate": "an error of 0.44 eV, against a bar of 0.40 and 0.38 for predicting no change", "work of separation": "an error in a change of 1.04 J/m², against a bar of 0.45 and 0.54 for predicting no change"}}, "known_limit": "Against measurements of liquid metals on crystals with a gap, this method's works of separation did worse than predicting no change. They are those of ideal, clean faces, and can be many times the measured ones, above all on diamond, SiC and nitrides. Our DFT code often warns that a k-mesh, which is shifted off Γ, lacks the crystal's symmetry. For 107 bulk crystals with that warning, the HSE06 gaps were within 0.1 eV of VASP's. Its effect on the slabs is untested.", "warnings": ["Nothing tests how far the two crystals would react in time, or whether this interface could be grown. Other faces, endings or oxygen contents can give very different values."], "caution": "Some of these results are doubtful; see the notes after them.", "substrate": {"formula": "GaF3", "space_group": "R-3c", "lattice_lengths_A": [4.829, 4.829, 13.186], "face": "(10-11)", "cells_in_the_ending": 2, "outer_planes_before_relaxing": "F, Ga at 1.0 Å, F₂ at 1.5 Å, F at 2.0 Å", "on_the_relaxed_bare_face": "each element's outermost atom lies at a depth of 0.0 Å for F and 1.6 Å for Ga", "hse06_gap_eV": 7.76, "r2scan_rvv10_gap_without_spin_orbit_coupling_eV": 6.19, "spin_orbit_coupling_included": true, "bare_ionisation_energy_eV": 12.83, "bare_electron_affinity_eV": 5.07}, "film": {"formula": "Pd4Se", "space_group": "P-42_1c", "lattice_lengths_A": [5.255, 5.255, 5.677], "face": "(100)", "cells_in_the_ending": 1, "outer_planes_before_relaxing": "Pd, Pd₂ at 0.6 Å, Pd at 1.3 Å, Se at 2.0 Å", "on_the_relaxed_bare_face": "each element's outermost atom lies at a depth of 0.0 Å for Pd and 0.8 Å for Se", "note": "The lattice lengths are the unstrained crystal's, and the bare levels the strained film's.", "bare_work_function_eV": 4.61}, "fit": "3 cells of Pd₄Se(100) on 4 of GaF₃(10-11), with [010] along [1-10-1], in 89.1 Å² and 235 atoms; the film is strained by +4.2% and −4.5% in the plane and +0.5% along its normal", "values": {"electron_barrier_eV": 2.86, "hole_barrier_eV": 4.9, "work_of_separation_J_per_m2": 1.01, "shortest_distance_across_A": 2.13, "interface_dipole_eV": -3.32}, "standard_errors": {}, "definitions": {"electron_barrier_eV": "The substrate's conduction edge less the Fermi level.", "hole_barrier_eV": "The Fermi level less the substrate's valence edge.", "work_of_separation_J_per_m2": "The energy to part the interface into two relaxed slabs, with the film still strained.", "shortest_distance_across_A": "The shortest distance between an atom of the substrate and one of the film.", "interface_dipole_eV": "How far joining raises the film's levels against the substrate's, from where a common vacuum level puts them."}, "search": ["the learned potential PET-MAD, with D3's dispersion, relaxed 96 placings of 6 pairs of endings, and has a work of separation of 1.05 J/m² for this one", "GaF₃(10-11) is made neutral by a partly filled outer plane, and ends, before relaxing and in 2 cells of its face, in F, Ga at 1.0 Å, F₂ at 1.5 Å, F at 2.0 Å", "Pd₄Se ends, before relaxing and in one cell of its face, in Pd, Pd₂ at 0.6 Å, Pd at 1.3 Å, Se at 2.0 Å"], "other_endings": ["in the same DFT with GaF₃ ending in F, F at 0.5 Å, Ga at 1.0 Å, F at 1.5 Å, which ranks 0.07 J/m² behind: electron barrier 2.45 eV, hole barrier 5.32 eV, dipole −3.10 eV and work of separation 1.04 J/m², with a bare ionisation energy of 13.03 eV for GaF₃ and Pd–F nearest across (its joined cell's furthest atom, of F, moved 3.09 Å; less sure, for a rearranged joined cell and a rearranged bare slab)", "in the same DFT with GaF₃ ending in F, Ga at 0.5 Å, F at 0.9 Å, F₂ at 1.5 Å, which ranks 0.15 J/m² behind: electron barrier 1.88 eV, hole barrier 5.88 eV, dipole −2.33 eV and work of separation 0.85 J/m², with a bare ionisation energy of 12.82 eV for GaF₃ and Pd–F nearest across (its joined cell's furthest atom, of F, moved 1.36 Å; less sure, for a rearranged joined cell and a rearranged bare slab)"], "bonding": "shortest distance across 2.13 Å (Pd–F, the film's atom first); contacts within 1.17 times their covalent radii and 0.7 Å of both atoms' shortest: Pd–F 4.5 per nm² at 2.13–2.29 Å, Pd–Ga 5.6 per nm² at 2.40–2.65 Å", "structure": {"cell_A": [[2.415, 4.611, 0.0], [-14.487, 9.222, 0.0], [0.0, 0.0, 48.0]], "symbols": "F Ga F F F F F Ga Ga F F F F F F Ga Ga F F F F F F Ga Ga F F F F F F Ga Ga F F F F F F Ga Ga F F F F F F Ga Ga F F F F F F Ga Ga F F F F F F Ga Ga F F F F F F Ga Ga F F F F F Ga F F Ga F F F F F Ga Ga F F F F F F Ga Ga F F F F F F Ga Ga F F F F F F Ga Ga F F F F F F Ga Ga F F F F F F Ga Ga F F F F F F Ga Ga F F F F F F Ga Ga F F F F F F Ga Ga F F F F F Ga F Se Pd Pd Pd Pd Se Pd Pd Pd Pd Se Pd Pd Pd Pd Se Pd Pd Pd Pd Se Pd Pd Pd Pd Se Pd Pd Pd Pd Se Pd Pd Pd Pd Se Pd Pd Pd Pd Se Pd Pd Pd Pd Se Pd Pd Pd Pd Se Pd Pd Pd Pd Se Pd Pd Pd Pd Se Pd Pd Pd Pd Se Pd Pd Pd Pd Se Pd Pd Pd Pd", "substrate_atoms": 160, "positions_from_the_learned_potential_A": [[-6.69, 5.93, 6.68], [-0.07, 1.16, 8.26], [0.91, 4.68, 8.41], [-4.77, 3.88, 8.32], [-0.71, 2.73, 8.92], [-6.37, 5.26, 9.72], [-1.55, 5.18, 9.53], [-4.73, 4.18, 10.02], [-0.15, 4.24, 10.0], [1.45, 3.19, 10.47], [-3.26, 3.16, 10.47], [-4.14, 5.69, 10.9], [0.69, 5.65, 10.98], [-3.3, 8.04, 11.41], [-0.87, 3.47, 11.58], [-4.86, 7.11, 11.97], [-2.41, 2.48, 12.0], [-6.34, 6.05, 12.44], [-1.53, 6.1, 12.45], [1.78, 3.96, 12.97], [-3.07, 3.97, 12.97], [-3.95, 6.44, 13.52], [-1.54, 1.83, 13.52], [-2.41, 5.43, 13.97], [0.0, 0.82, 13.97], [-5.71, 4.42, 14.43], [-0.88, 4.42, 14.43], [-1.76, 6.9, 14.97], [0.66, 2.29, 14.97], [-3.29, 4.76, 15.51], [1.54, 4.76, 15.51], [-4.83, 3.76, 15.97], [0.0, 3.76, 15.97], [-3.95, 7.36, 16.42], [-1.54, 2.75, 16.42], [-5.49, 5.22, 16.96], [-0.66, 5.22, 16.96], [-3.95, 3.09, 17.51], [0.88, 3.09, 17.51], [-2.41, 2.08, 17.96], [-4.83, 6.69, 17.96], [-3.29, 5.68, 18.41], [-0.88, 1.07, 18.41], [-1.76, 3.55, 18.96], [-4.17, 8.16, 18.96], [-0.88, 6.03, 19.5], [-5.71, 6.03, 19.5], [-2.41, 5.02, 19.95], [0.0, 0.41, 19.95], [-3.95, 4.01, 20.41], [0.88, 4.01, 20.41], [-3.07, 6.49, 20.95], [-0.66, 1.88, 20.95], [-1.54, 4.36, 21.49], [-6.37, 4.36, 21.49], [0.0, 3.35, 21.95], [-4.83, 3.35, 21.95], [-3.28, 2.33, 22.34], [-5.71, 6.97, 22.44], [0.69, 4.8, 22.93], [-4.18, 4.83, 22.94], [-0.9, 2.7, 23.49], [-3.26, 7.29, 23.5], [-2.42, 1.67, 23.85], [-4.81, 6.33, 23.95], [-1.51, 5.22, 24.31], [-6.27, 5.25, 24.45], [-3.17, 3.08, 24.88], [-5.39, 7.79, 25.02], [-1.61, 1.07, 25.45], [-3.85, 5.61, 25.44], [2.22, 4.6, 25.95], [-2.38, 4.51, 25.78], [-1.06, 3.54, 26.54], [-3.43, 7.98, 26.6], [-1.67, 5.97, 26.93], [1.35, 4.38, 27.6], [-3.44, 4.07, 27.39], [-2.29, 7.4, 27.93], [-6.23, 5.93, 27.01], [0.56, 1.31, 6.68], [-7.32, 5.77, 8.26], [-6.34, 9.3, 8.41], [-12.01, 8.49, 8.32], [-7.95, 7.34, 8.92], [-13.62, 9.87, 9.72], [-8.8, 9.79, 9.53], [-11.97, 8.79, 10.02], [-7.39, 8.85, 10.0], [-5.8, 7.8, 10.47], [-10.5, 7.77, 10.47], [-11.39, 10.31, 10.9], [-6.56, 10.26, 10.98], [-10.54, 12.66, 11.41], [-8.11, 8.08, 11.58], [-12.1, 11.72, 11.97], [-9.65, 7.1, 12.0], [-13.58, 10.66, 12.44], [-8.78, 10.71, 12.45], [-5.46, 8.57, 12.97], [-10.32, 8.58, 12.97], [-11.19, 11.05, 13.52], [-8.78, 6.44, 13.52], [-9.66, 10.04, 13.97], [-7.24, 5.43, 13.97], [-12.95, 9.03, 14.43], [-8.12, 9.03, 14.43], [-9.0, 11.51, 14.97], [-6.59, 6.9, 14.97], [-10.54, 9.38, 15.51], [-5.71, 9.38, 15.51], [-12.07, 8.37, 15.97], [-7.24, 8.37, 15.97], [-11.19, 11.97, 16.42], [-8.78, 7.36, 16.42], [-12.73, 9.84, 16.96], [-7.9, 9.84, 16.96], [-11.19, 7.7, 17.51], [-6.37, 7.7, 17.51], [-9.66, 6.69, 17.96], [-12.07, 11.3, 17.96], [-10.54, 10.3, 18.41], [-8.12, 5.68, 18.41], [-9.0, 8.16, 18.96], [-11.42, 12.77, 18.96], [-8.12, 10.64, 19.5], [-12.95, 10.64, 19.5], [-9.66, 9.63, 19.95], [-7.24, 5.02, 19.95], [-11.19, 8.62, 20.41], [-6.37, 8.62, 20.41], [-10.32, 11.1, 20.95], [-7.9, 6.49, 20.95], [-8.78, 8.97, 21.49], [-13.61, 8.97, 21.49], [-7.24, 7.96, 21.95], [-12.07, 7.96, 21.95], [-10.58, 6.94, 22.49], [-13.0, 11.53, 22.48], [-6.6, 9.42, 22.97], [-11.45, 9.41, 22.97], [-8.11, 7.29, 23.48], [-10.58, 11.89, 23.49], [-9.62, 6.29, 23.98], [-12.09, 10.86, 23.99], [-8.64, 9.84, 24.62], [-13.62, 9.82, 24.51], [-10.21, 7.74, 25.02], [-12.82, 12.31, 25.0], [-8.65, 5.71, 25.5], [-11.16, 10.17, 25.48], [-7.17, 4.69, 26.0], [-9.58, 9.16, 26.09], [-8.39, 8.17, 27.12], [-10.93, 12.69, 26.74], [-9.24, 10.62, 27.19], [-5.73, 8.91, 27.56], [-10.92, 8.55, 27.38], [-12.55, 9.26, 27.94], [-13.55, 10.52, 27.0], [-10.12, 8.39, 41.32], [-12.4, 8.42, 40.5], [-7.8, 10.89, 40.08], [-8.18, 8.09, 39.89], [-10.35, 10.13, 39.58], [-6.46, 9.19, 38.63], [-11.29, 7.91, 38.01], [-8.7, 6.77, 37.44], [-8.48, 9.65, 37.34], [-10.99, 10.71, 36.76], [-10.07, 8.4, 36.0], [-12.43, 8.28, 35.38], [-7.81, 10.82, 34.85], [-8.07, 7.99, 34.66], [-10.34, 9.98, 34.16], [-6.36, 9.23, 33.37], [-11.12, 7.76, 32.63], [-8.48, 6.65, 32.14], [-8.48, 9.42, 32.14], [-10.93, 10.72, 31.58], [-10.11, 8.64, 30.47], [-12.6, 8.37, 30.18], [-7.9, 10.94, 29.97], [-8.02, 8.23, 29.39], [-10.42, 10.56, 28.99], [-0.46, 2.24, 41.32], [-2.74, 2.28, 40.5], [1.86, 4.74, 40.08], [-13.01, 11.16, 39.89], [-0.7, 3.98, 39.58], [-11.28, 12.27, 38.63], [-1.63, 1.76, 38.01], [-13.53, 9.84, 37.44], [1.18, 3.5, 37.34], [-1.33, 4.56, 36.76], [-0.41, 2.25, 36.0], [-2.77, 2.13, 35.38], [1.85, 4.68, 34.85], [-12.9, 11.06, 34.66], [-0.71, 3.83, 34.14], [-11.18, 12.31, 33.38], [-1.51, 1.68, 32.5], [-13.49, 9.82, 32.3], [1.18, 3.33, 32.2], [-1.17, 4.53, 31.46], [-0.77, 2.46, 30.23], [-3.18, 2.18, 29.96], [1.7, 4.68, 29.9], [-12.93, 11.16, 29.79], [-0.85, 4.23, 28.7], [-5.29, 5.31, 41.32], [-7.57, 5.35, 40.5], [-2.97, 7.82, 40.08], [-3.35, 5.01, 39.89], [-5.52, 7.05, 39.58], [-1.63, 6.12, 38.63], [-6.46, 4.84, 38.01], [-3.87, 3.69, 37.44], [-3.65, 6.58, 37.34], [-6.16, 7.64, 36.76], [-5.24, 5.32, 36.0], [-7.6, 5.21, 35.38], [-2.98, 7.75, 34.85], [-3.24, 4.91, 34.66], [-5.56, 6.95, 34.13], [-1.52, 6.11, 33.34], [-6.3, 4.69, 32.65], [-3.74, 3.61, 32.26], [-3.73, 6.34, 32.25], [-6.06, 7.85, 31.37], [-5.49, 5.63, 30.48], [-7.81, 5.35, 29.76], [-3.3, 7.89, 30.07], [-3.23, 5.14, 29.75], [-5.6, 7.14, 28.73]], "relaxed_positions_A": [[-6.69, 5.93, 6.68], [-0.07, 1.16, 8.26], [0.91, 4.68, 8.41], [-4.77, 3.88, 8.32], [-0.71, 2.73, 8.92], [-6.37, 5.26, 9.72], [-1.55, 5.18, 9.53], [-4.73, 4.18, 10.02], [-0.15, 4.24, 10.0], [1.45, 3.19, 10.47], [-3.26, 3.16, 10.47], [-4.14, 5.69, 10.9], [0.69, 5.65, 10.98], [-3.3, 8.04, 11.41], [-0.87, 3.47, 11.58], [-4.86, 7.11, 11.97], [-2.41, 2.48, 12.0], [-6.34, 6.05, 12.44], [-1.53, 6.1, 12.45], [1.78, 3.96, 12.97], [-3.07, 3.97, 12.97], [-3.95, 6.44, 13.52], [-1.54, 1.83, 13.52], [-2.41, 5.43, 13.97], [0.0, 0.82, 13.97], [-5.71, 4.42, 14.43], [-0.88, 4.42, 14.43], [-1.76, 6.9, 14.97], [0.66, 2.29, 14.97], [-3.29, 4.76, 15.51], [1.54, 4.76, 15.51], [-4.83, 3.76, 15.97], [0.0, 3.76, 15.97], [-3.95, 7.36, 16.42], [-1.54, 2.75, 16.42], [-5.49, 5.22, 16.96], [-0.66, 5.22, 16.96], [-3.95, 3.09, 17.51], [0.88, 3.09, 17.51], [-2.41, 2.08, 17.96], [-4.83, 6.69, 17.96], [-3.29, 5.68, 18.41], [-0.88, 1.07, 18.41], [-1.76, 3.55, 18.96], [-4.17, 8.16, 18.96], [-0.88, 6.03, 19.5], [-5.71, 6.03, 19.5], [-2.41, 5.02, 19.95], [0.0, 0.41, 19.95], [-3.95, 4.01, 20.41], [0.88, 4.01, 20.41], [-3.07, 6.49, 20.95], [-0.66, 1.88, 20.95], [-1.54, 4.36, 21.49], [-6.37, 4.36, 21.49], [0.0, 3.35, 21.95], [-4.83, 3.35, 21.95], [-3.29, 2.34, 22.34], [-5.71, 6.97, 22.42], [0.68, 4.81, 22.92], [-4.19, 4.83, 22.93], [-0.9, 2.7, 23.47], [-3.27, 7.29, 23.47], [-2.43, 1.67, 23.86], [-4.83, 6.32, 23.95], [-1.52, 5.23, 24.29], [-6.28, 5.24, 24.42], [-3.16, 3.1, 24.85], [-5.41, 7.8, 24.98], [-1.58, 1.08, 25.42], [-3.87, 5.62, 25.42], [2.25, 4.61, 25.94], [-2.39, 4.53, 25.79], [-1.04, 3.56, 26.49], [-3.43, 7.97, 26.57], [-1.67, 6.0, 26.91], [1.35, 4.36, 27.54], [-3.44, 4.07, 27.36], [-2.31, 7.42, 27.95], [-6.23, 5.94, 26.94], [0.56, 1.31, 6.68], [-7.32, 5.77, 8.26], [-6.34, 9.3, 8.41], [-12.01, 8.49, 8.32], [-7.95, 7.34, 8.92], [-13.62, 9.87, 9.72], [-8.8, 9.79, 9.53], [-11.97, 8.79, 10.02], [-7.39, 8.85, 10.0], [-5.8, 7.8, 10.47], [-10.5, 7.77, 10.47], [-11.39, 10.31, 10.9], [-6.56, 10.26, 10.98], [-10.54, 12.66, 11.41], [-8.11, 8.08, 11.58], [-12.1, 11.72, 11.97], [-9.65, 7.1, 12.0], [-13.58, 10.66, 12.44], [-8.78, 10.71, 12.45], [-5.46, 8.57, 12.97], [-10.32, 8.58, 12.97], [-11.19, 11.05, 13.52], [-8.78, 6.44, 13.52], [-9.66, 10.04, 13.97], [-7.24, 5.43, 13.97], [-12.95, 9.03, 14.43], [-8.12, 9.03, 14.43], [-9.0, 11.51, 14.97], [-6.59, 6.9, 14.97], [-10.54, 9.38, 15.51], [-5.71, 9.38, 15.51], [-12.07, 8.37, 15.97], [-7.24, 8.37, 15.97], [-11.19, 11.97, 16.42], [-8.78, 7.36, 16.42], [-12.73, 9.84, 16.96], [-7.9, 9.84, 16.96], [-11.19, 7.7, 17.51], [-6.37, 7.7, 17.51], [-9.66, 6.69, 17.96], [-12.07, 11.3, 17.96], [-10.54, 10.3, 18.41], [-8.12, 5.68, 18.41], [-9.0, 8.16, 18.96], [-11.42, 12.77, 18.96], [-8.12, 10.64, 19.5], [-12.95, 10.64, 19.5], [-9.66, 9.63, 19.95], [-7.24, 5.02, 19.95], [-11.19, 8.62, 20.41], [-6.37, 8.62, 20.41], [-10.32, 11.1, 20.95], [-7.9, 6.49, 20.95], [-8.78, 8.97, 21.49], [-13.61, 8.97, 21.49], [-7.24, 7.96, 21.95], [-12.07, 7.96, 21.95], [-10.58, 6.93, 22.48], [-13.0, 11.53, 22.46], [-6.62, 9.44, 22.94], [-11.44, 9.42, 22.95], [-8.12, 7.28, 23.46], [-10.58, 11.89, 23.47], [-9.63, 6.29, 23.99], [-12.09, 10.86, 23.98], [-8.66, 9.84, 24.59], [-13.62, 9.82, 24.47], [-10.22, 7.76, 25.01], [-12.79, 12.33, 24.96], [-8.65, 5.71, 25.48], [-11.16, 10.19, 25.46], [-7.17, 4.68, 26.0], [-9.58, 9.16, 26.1], [-8.4, 8.16, 27.08], [-10.9, 12.72, 26.77], [-9.2, 10.63, 27.15], [-5.75, 8.88, 27.52], [-10.92, 8.61, 27.4], [-12.56, 9.34, 27.99], [-13.56, 10.54, 26.94], [-10.02, 8.38, 41.31], [-12.3, 8.42, 40.49], [-7.7, 10.89, 40.06], [-8.09, 8.09, 39.88], [-10.26, 10.13, 39.57], [-6.36, 9.19, 38.62], [-11.19, 7.91, 38.0], [-8.6, 6.77, 37.43], [-8.38, 9.65, 37.33], [-10.89, 10.71, 36.75], [-9.97, 8.4, 35.98], [-12.33, 8.28, 35.37], [-7.71, 10.82, 34.84], [-7.97, 7.99, 34.65], [-10.25, 9.96, 34.12], [-6.26, 9.19, 33.34], [-11.03, 7.73, 32.61], [-8.44, 6.68, 32.19], [-8.4, 9.42, 32.12], [-10.9, 10.73, 31.54], [-10.03, 8.71, 30.43], [-12.53, 8.4, 30.23], [-7.92, 11.0, 29.98], [-7.96, 8.25, 29.37], [-10.46, 10.65, 28.93], [-0.36, 2.24, 41.31], [-2.64, 2.28, 40.49], [1.96, 4.74, 40.06], [-12.92, 11.16, 39.88], [-0.6, 3.98, 39.57], [-11.19, 12.27, 38.62], [-1.53, 1.76, 38.0], [-13.43, 9.84, 37.43], [1.27, 3.5, 37.33], [-1.24, 4.56, 36.75], [-0.31, 2.25, 35.98], [-2.68, 2.13, 35.37], [1.95, 4.68, 34.84], [-12.8, 11.06, 34.65], [-0.63, 3.79, 34.12], [-11.06, 12.27, 33.38], [-1.42, 1.67, 32.47], [-13.42, 9.84, 32.32], [1.31, 3.35, 32.24], [-1.05, 4.43, 31.43], [-0.88, 2.4, 30.1], [-3.28, 2.12, 30.0], [1.72, 4.6, 29.9], [-13.01, 11.12, 29.86], [-0.81, 4.27, 28.66], [-5.19, 5.31, 41.31], [-7.47, 5.35, 40.49], [-2.87, 7.82, 40.06], [-3.26, 5.01, 39.88], [-5.43, 7.05, 39.57], [-1.53, 6.12, 38.62], [-6.36, 4.84, 38.0], [-3.77, 3.69, 37.43], [-3.56, 6.58, 37.33], [-6.06, 7.64, 36.75], [-5.14, 5.32, 35.98], [-7.5, 5.21, 35.37], [-2.88, 7.75, 34.84], [-3.14, 4.91, 34.65], [-5.45, 6.93, 34.13], [-1.4, 6.05, 33.31], [-6.22, 4.7, 32.64], [-3.67, 3.6, 32.27], [-3.62, 6.33, 32.25], [-6.01, 7.75, 31.38], [-5.48, 5.58, 30.41], [-7.85, 5.33, 29.88], [-3.35, 7.84, 30.08], [-3.21, 5.01, 29.8], [-5.6, 7.12, 28.7]], "largest_force_eV_per_A": 0.102}, "notes_on_the_results": {"warnings": ["GaF₃'s bare levels, and so the dipole, are those of its partly filled plane, and may be far from a real surface's. So may the line-up, where the crystals hardly bond.", "The joined cell has rearranged, moving an atom of F in GaF₃ by 2.6 Å, and another search could end elsewhere.", "The crystals have begun to react or mix, and the values include that. These atoms have lost at least half of their shortest bonds to their own crystal, and are bonded to the other: 1 F of GaF₃ (from Ga to Pd).", "Alone, the slab of GaF₃ has rearranged, moving an atom of F by 1.6 Å. Its bare levels are that slab's, and the work is measured against it.", "The calculated cell of GaF₃ differs in shape from its measured one by over 5%, so the fit and the strains may not be the real crystal's.", "Alone, the slab of Pd₄Se has rearranged, moving an atom of Se by 1.5 Å. Its bare levels are that slab's, and the work is measured against it."]}, "run_times": ["structure search with the learned potential PET-MAD and D3 (235 atoms): 983 s on 16 vCPUs (Intel Xeon).", "r²SCAN+rVV10 potentials and edges of a bulk crystal in our DFT code (8 atoms): 7 s on 16 vCPUs (AMD EPYC).", "HSE06 band edges of a bulk crystal in our DFT code (8 atoms): 15 s on 16 vCPUs (Intel Xeon).", "r²SCAN+rVV10 relaxation of a slab in our DFT code, 9 runs (75 to 235 atoms): 304 to 4,302 s each on 16 vCPUs (AMD EPYC, Intel Xeon).", "r²SCAN+rVV10 single point of a slab in our DFT code, 3 runs (235 atoms): 259 to 635 s each on 60 vCPUs (AMD EPYC, Intel Xeon).", "r²SCAN+rVV10 single point of a slab in our DFT code, 4 runs (75 to 160 atoms): 138 to 203 s each on 16 vCPUs (AMD EPYC)."]}